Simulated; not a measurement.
{"formula": "CaHgF6", "space_group": "R-3", "property": "effective masses", "method": {"name": "r²SCAN without spin–orbit coupling or phonons, as the bare bands' conductivity masses, averaged over each edge's carriers at 300 K", "program": "The DFT code and BoltzTraP2 26.3.1"}, "notes": ["A carrier's mass is the harmonic mean over directions.", "The distance to the next band is the least at one k-point, among the states within 0.1 eV of the edge.", "A density-of-states mass is that of one band with both spins which would hold as many carriers.", "Spin–orbit coupling on its heavy atoms can change the masses markedly.", "The moments are held in their order, which a real crystal may have lost at 300 K. Another order, even of nearly the same energy, can halve or double a heavy mass.", "Coordinates of k are in the reciprocal axes of the conventional cell.", "The remaining notes are on the crystal's structure and ground state.", "The gap of a halide in r²SCAN is typically 25 to 35% too narrow, by our tests.", "r²SCAN can choose the wrong magnetic order, or give one to a crystal that really has none."], "caution": "Some of these results are doubtful; see the notes after them.", "values": {"electron_mass_mₑ": 4.7, "electron_masses_by_direction_mₑ": {"in the ab plane": 4.6, "along c": 5.1}, "electron_density_of_states_mass_mₑ": 6.6, "effective_density_of_conduction_states_at_300_K_per_cm3": 4.2e+20, "conduction_bottom_at": "zone-boundary point k = (0, 0.5, 1)", "distance_to_the_next_conduction_band_of_its_spin_eV": 0.0, "distance_to_the_conduction_bottom_of_the_other_spin_eV": 4.58, "hole_mass_mₑ": 10, "hole_masses_by_direction_mₑ": {"in the ab plane": 10, "along c": 9.9}, "hole_density_of_states_mass_mₑ": 13, "effective_density_of_valence_states_at_300_K_per_cm3": 1.2e+21, "valence_top_at": "zone-boundary point k = (0.5, 0, 0.5)", "distance_to_the_next_valence_band_of_its_spin_eV": 0.0, "distance_to_the_valence_top_of_the_other_spin_eV": 0.65}, "structure": {"cell": {"a": 5.257, "c": 15.483}, "sites": [["Ca", "3a", 0, 0, 0], ["Hg", "3b", 0, 0, 0.5], ["F", "18f", 0.0064, 0.3189, 0.42]], "relaxed_in": "r²SCAN", "starting_structure": "a calculated one from the Alexandria database"}, "ground_state": {"method": "r²SCAN", "program": "dft", "energy_above_hull_meV_per_atom": 101, "magnetic_order": "ferromagnetic", "kind_of_order_is_decided_in_this_method": false}, "notes_on_the_results": {"notes": ["The gap of these bands, 1.10 eV, is well under HSE06's, 2.44, so their edges may be other states than the real ones, or have other shapes.", "The remaining notes are on the crystal's structure and ground state.", "The magnetic order is undecided, since the lowest states are too close to rank with confidence.", "The gap depends on the order: in r²SCAN and on the same k-points, another state, with opposed spins and no net moment, has a gap that is 0.17 eV wider."], "on_the_method": {"known_error": "We have no test on magnets or on bands as narrow as its electrons' and holes', whose masses depend strongly on the functional, and whose real carriers often hop as small polarons."}}, "run_times": {"this_property": ["r²SCAN single point with band energies, 4 runs (8 atoms, 400 k-points, spin-polarised): from 13 s (bands at 78 k-points) to 34 s (bands at 320 k-points) on 16 vCPUs (Intel Xeon), summing to 94 s.", "BoltzTraP2, band interpolation and Boltzmann transport (8 atoms, 4 bands, 335 irreducible k-points): 6 s on 4 vCPUs (Intel Xeon).", "Together these used 25 vCPU-minutes."]}}